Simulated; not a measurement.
{"step": "Mo(CH3)F4* + H* → MoF4* + CH4*", "face": "Mo(110)", "about": "Part of a network of reactions for the thermal atomic layer deposition of Mo on itself. The slab was cut from the crystal at rev-vdW-DF2's lattice (a = 3.149 Å), and is 6.7 Å thick, with its lowest 50% of atoms held. In rev-vdW-DF2's tests of this slab with Cl, CO and an adatom, a finer k-mesh than the energies' moved an energy of adsorption by up to 0.03 eV (1.5%), a wider cell (where the site was the same) by 0.02 eV (0.8%), and more held layers by 0.02 eV (0.9%), where the percentages are of those energies' mean size. ", "method": "Plane-wave PAW DFT in our DFT code. rev-vdW-DF2 made the structures and vibrations, from starts that learned potentials proposed, and r²SCAN+rVV10, optB88-vdW and RPBE are single points on those structures. optB88-vdW is close kin to rev-vdW-DF2, so their agreement shows little, and RPBE has no dispersion, so it binds large fragments too weakly. A star marks what is adsorbed. Each fragment is alone in its cell on a clean face, where a film that grows is crowded and rough. Energies are electronic, with no zero-point energy unless they say so. The slab is Mo64, with its lowest 32 atoms held, in a cell of 1.12 nm² by 25 Å, with a dipole correction. Its k-mesh is 2×2 shifted for structures and 3×3 for energies, which are extrapolated from a Gaussian smearing of 0.2 eV. Each energy had a search for lower electronic states. rev-vdW-DF2's also tested for a magnet, and the other methods have spin only where it found one. Wavenumbers are with the slab held still, so by the reduced mass the stretch of a bond to one of its atoms is too low, by up to about half where that atom is much the lighter. Reactants and products are each at their lowest found, and apart, from runs that aren't among those timed here. Atoms count as bonded within 1.22 times the sum of their covalent radii plus 0.1 Å, and hollows of different stacking aren't told apart.", "search": "The learned potential PET-MAD began 18 scans and 40 guesses with the bonds half made, and refined the lowest, which it also tried at 24 other places. Another learned potential climbed from 32 copies of the lowest tops. DFT tried 2 of the lowest paths, and a lower one may exist. Moves between sites and conformers are taken to be faster than the step. One calculator jumped between all these structures, which is the likely cause of any warning on its trajectory's energy.", "known_errors": ["Against 15 barriers of small molecules on Ru, Rh, Ir and NiAl, derived from measurements (three are those of functionals that match molecular beams, one of them RPBE), the mean absolute error was 0.41 eV (46% of the mean size) in rev-vdW-DF2, 0.50 (55%) in r²SCAN+rVV10, 0.35 (39%) in optB88-vdW and 0.16 (18%) in RPBE. On average rev-vdW-DF2 put the 7 from the gas 0.56 eV (77%) too low, the 5 splittings on the surface 0.29 eV (31%) too low and the 3 recombinations 0.28 eV (22%) too high. In rev-vdW-DF2, 29 differences between them of over 0.2 eV (0.87 on average) were 58% off, and 86% had the right sign. So rev-vdW-DF2 missed our pass mark (0.2 eV and 25%, with differences under 50% off and 85% right in sign). RPBE met it. Trends between faces are barely tested. No measured case had a halogen, a precursor or a large ligand, or was on Mo or a silicide.", "In all 26 whole reactions that were checked against tabulated enthalpies (of metal halides, carbonyls and RuO₄), all four methods put the way from the gaseous precursor to the film too far uphill, by a mean 1.6 to 1.9 eV a molecule (47% to 57% of the mean size). Their spread doesn't show this error, and how it's shared among the steps is unknown.", "A random 162 steps were searched again on PET-MAD alone, about three times as hard and from another seed. In rev-vdW-DF2 its top was over 0.1 eV lower (about 14% of a typical barrier) in 24, and that much higher in 11. Only 10 of the lower ones were converged saddles that lead to the products, and those were at most 0.5 eV lower.", "As a test of the program alone, VASP made r²SCAN+rVV10 single points on the same structures for 1099 steps of smaller fragments without spin. Its barriers differed from our DFT code's by a mean 0.004 eV (0.6% of their mean size), and by at most 0.03."], "outcome": "On the lowest proposed path DFT couldn't converge this step's saddle, so the barrier is only an estimate, which may be too high or too low. The top is no stationary point: DFT relaxed it with its reacting coordinates held where PET-MAD's path was highest, and with springs on any other bond within the adsorbate that was about to part. ", "reaction_energy_eV": {"rev-vdW-DF2": -0.08, "r²SCAN+rVV10": 0.0, "optB88-vdW": -0.17, "RPBE": -0.36, "range": "0.36 eV, 236% of their mean size (0.17 eV without RPBE)", "signs": "too near zero to tell"}, "in_rev-vdW-DF2": {"apart": {"Mo(CH3)F4*": "Mo to 4 Mo; C to 1 Mo; H to 1 Mo; F to 1 Mo (×3)", "H*": "H to 3 Mo", "MoF4*": "Mo to 4 Mo; F to 1 Mo (×4)", "CH4*": "no bond to the slab"}, "at_the_top": {"bonds_to_the_slab_Å": {"Mo1–Mo(s)": [2.49, 2.9, 2.99, 3.13], "F6–Mo(s)": [2.23], "F7–Mo(s)": [2.14], "F8–Mo(s)": [2.18, 2.29], "F9–Mo(s)": [2.16], "H10–Mo(s)": [2.14]}, "own_bonds_Å": {"Mo1–C2": 2.28, "Mo1–F6": 2.0, "Mo1–F7": 2.01, "Mo1–F8": 2.43, "Mo1–F9": 2.07, "Mo1–H10": 1.88}, "bader_charge_e": -1.59, "bader_charges_e": {"Mo1": 1.34, "C2": -0.25, "F6": -0.67, "F7": -0.67, "F8": -0.71, "F9": -0.68}, "work_function_eV": {"clean": 4.84, "with_it": 4.48}, "d_band_centre_of_the_bonded_atoms_when_clean_eV": -0.21, "largest_move_of_a_slab_atom_Å": 0.14, "wavenumbers_cm-1": "964i 69i 74 90 115 168 172 188 197 216 239 251 278 305 321 329 396 423 452 475 688 763 1050 1162 1356 1383 1440 2839 3013 3091", "structure_Å": "Mo1 0.00 0.00 2.14; C2 -1.75 -0.76 3.39; H3 -2.74 -0.31 3.37; H4 -1.77 -1.85 3.51; H5 -1.20 -0.29 4.24; F6 1.79 -0.88 2.29; F7 1.20 1.61 2.22; F8 -0.20 -2.40 1.81; F9 -1.36 1.56 2.26; H10 -1.72 -0.71 1.90; Mo(s) -1.55 1.56 0.11; Mo(s) -0.76 -1.08 0.03; Mo(s) 1.20 1.65 0.08; Mo(s) 2.15 -1.02 0.09; Mo(s) 0.30 -3.61 0.07"}}, "run_times": ["a search for a fragment's poses with the learned potential PET-MAD (73 atoms): 606 s on 16 vCPUs (Intel Xeon).", "a search for a step's saddles with the learned potential PET-MAD (74 atoms): 1,172 s on 16 vCPUs (AMD EPYC).", "rev-vdW-DF2 search for a saddle and its ends in our DFT code, with the learned potential PET-MAD choosing the steps, 2 runs (74 atoms): 425 to 8,137 s each on 16 vCPUs (AMD EPYC, Intel Xeon).", "rev-vdW-DF2 relaxation of a slab in our DFT code (64 atoms): 29 s on 16 vCPUs (AMD EPYC).", "rev-vdW-DF2 single point on a slab in our DFT code, with a search for lower electronic states, 3 runs (64 to 74 atoms): 20 to 343 s each on 16 vCPUs (AMD EPYC).", "r²SCAN+rVV10 single point on a slab in our DFT code, with a search for lower electronic states, 2 runs (64 to 74 atoms): 141 to 166 s each on 16 vCPUs (AMD EPYC).", "optB88-vdW single point on a slab in our DFT code, with a search for lower electronic states, 2 runs (64 to 74 atoms): 41 to 52 s each on 16 vCPUs (AMD EPYC).", "RPBE single point on a slab in our DFT code, with a search for lower electronic states, 2 runs (64 to 74 atoms): 45 to 66 s each on 16 vCPUs (AMD EPYC, Intel Xeon).", "searches for saddles and their ends with a learned potential, and not DFT (74 atoms): 24 s on one shared H100.", "rev-vdW-DF2 force constants of an adsorbate by finite differences in our DFT code, 2 runs (74 atoms): 354 to 1,317 s each on 16 vCPUs (AMD EPYC, Intel Xeon)."]}